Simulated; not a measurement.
{"formula": "Ag2SiTe2Se", "space_group": "Cmc2_1", "property": "second-order optical susceptibility", "method": {"name": "r²SCAN perturbation theory to third order, for the electrons at low frequency with the ions held, on the structure from r²SCAN+rVV10", "program": "The DFT code, with our own scripts for the figures over directions", "known_error": "In our tests on CdTe, ZnGeP₂, GaAs and ZnO, whose gaps in r²SCAN are under 1.5 eV, the largest entries were 1.2, 1.2, 1.35 and 3.2 times those measured with infrared light (ZnO's by Zu et al., arXiv:2304.14532), and a smaller entry was far rougher."}, "notes": ["The response has local fields but no excitons, and keeps r²SCAN's own gap, which is about 0.8 eV on its k-mesh, though a mesh can miss the band edges.", "d is half of χ⁽²⁾, in Voigt's notation with x, y and z along a, b and c. Symmetry, and Kleinman's at low frequency, gives the entries that aren't listed, and all change sign in the inverted crystal.", "A powder's d is Kurtz and Perry's root mean square over orientations, which ignores phase matching. The largest d is a size, without its sign.", "The values leave out spin–orbit coupling.", "The remaining notes are on the crystal's structure and ground state.", "r²SCAN+rVV10 puts Cu's and Ag's filled d levels too high, so such a compound's gap is typically 0.6 to 1.1 eV too narrow, and can close."], "values": {"powder_d_pm_per_V": 107, "largest_d_with_pump_and_harmonic_polarised_alike_pm_per_V": 140, "light_polarised_for_that_d": "at θ = 59° from z and φ = 0° from x", "d_pm_per_V": {"d31": -135, "d33": 94.5, "d32": -89.9}, "refractive_indices_for_light_polarised": {"along a": 3.127, "along b": 2.983, "along c": 3.234}, "miller_ratio_pm_per_V": 0.162}, "structure": {"cell": {"a": 13.035, "b": 7.463, "c": 6.873}, "sites": [["Ag", "8b", 0.1475, 0.1585, 0], ["Si", "4a", 0, 0.355, 0.4885], ["Te", "8b", 0.1591, 0.1973, 0.3965], ["Se", "4a", 0, 0.3593, 0.8442]], "relaxed_in": "r²SCAN+rVV10", "starting_structure": "a calculated one from the Alexandria database"}, "ground_state": {"method": "r²SCAN+rVV10", "program": "dft", "energy_above_hull_meV_per_atom": 69, "magnetic_order": "none"}, "notes_on_the_results": {"notes": ["Miller's ratio is the powder's d over the cube of the mean linear susceptibility. The run bounds its own numerical error at 0.27 pm/V in an entry of d."]}, "run_times": {"this_property": ["r²SCAN DFPT Raman tensors and χ⁽²⁾ with their ground state (12 atoms, 36 k-points, 810-point k-mesh for the density and further k-points of its own for the field's response): 64 min on 16 vCPUs (Intel Xeon)."]}}